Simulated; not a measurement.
{"formula": "Ca3Pd2Cu", "space_group": "Pnma", "property": "relaxed structure and formation energy", "method": {"name": "r²SCAN", "program": "dft", "known_error": "On alloys and other crystals with few anions or none in our tests, it missed measured formation enthalpies by 0.05 eV per atom and volumes by 1.5% on average. Its competing phases and elements may have used any of our builds. Put on one zero, their energies agreed within 0.13 meV per atom in nine of ten, but about one magnetic run in fifty ended in another state."}, "notes": ["A learned potential took the relaxation's first steps, and DFT finished it. No distortion of lower symmetry was looked for, except any that an order of spins or orbitals brings, so the crystal may be unstable against one.", "The hull is built from a list of measured and predicted phases of these elements, in the same method. Most of those were relaxed by a learned potential and then loosely by DFT, which in a few left the potential's cell as it was.", "In our tests the cohesive energies of 22 transition metals missed by 0.4 eV per atom on average, and a compound carries its elements' errors in proportion.", "The states at the Fermi level are averaged over about 0.1 eV.", "A label such as Ca1 counts that element's sites, in the structure's order.", "The formation energy is relative to fcc Ca, fcc Pd (ferromagnetic in r²SCAN, unlike the real metal; the moments lower that metal by about 10 meV per Pd atom) and fcc Cu.", "Our list of phases has no other structure of this formula, so none was compared."], "values": {"formation_energy_eV_per_atom": -0.501, "energy_above_hull_meV_per_atom": 29, "cohesive_energy_eV_per_atom": 3.56, "band_gap_eV": 0.0, "states_at_fermi_level_per_eV_per_atom": 0.49, "unenhanced_sommerfeld_coefficient_mJ_per_K2_per_mol_of_atoms": 1.16, "density_g_per_cm3": 4.66, "volume_Å3_per_atom": 23.54, "magnetic_order": "none", "dimensions_of_bonding": 3, "is_polar": false, "nearest_neighbours_Å": {"Pd–Cu": 2.53, "Ca–Cu": 2.94}, "neighbours": {"Ca1": "1 Cu at 3.00 Å, 5 Pd (2 at 3.03, 2 at 3.04 and 1 at 3.21 Å) and 5 Ca (2 at 3.73, 2 at 3.80 and 1 at 3.89 Å)", "Ca2": "2 Cu at 2.94 Å, 5 Pd (1 at 3.02, 3 at 3.09 and 1 at 3.68 Å) and 5 Ca (1 at 3.54, 2 at 3.69 and 2 at 3.80 Å)", "Ca3": "3 Cu (1 at 2.96 and 2 at 3.02 Å), 5 Pd (1 at 3.06, 2 at 3.08 and 2 at 3.10 Å) and 5 Ca (1 at 3.54, 2 at 3.69 and 2 at 3.72 Å)", "Pd1": "1 Cu at 2.53 Å and 8 Ca (7 at 3.03 to 3.21 and 1 at 3.68 Å)", "Pd2": "2 Cu at 2.53 Å (113° apart) and 7 Ca at 3.02 to 3.09 Å", "Cu": "3 Pd at 2.53 Å and 6 Ca at 2.94 to 3.02 Å"}, "lowest_mixture_of_other_formulas": [{"formula": "Ca3Pd2", "space_group": "R-3", "share_of_atoms": 0.694, "formation_energy_eV_per_atom": -0.621, "structure_is_from": "the Materials Project"}, {"formula": "CaCu5", "space_group": "P6/mmm", "share_of_atoms": 0.167, "formation_energy_eV_per_atom": -0.115, "structure_is_from": "the Materials Project"}, {"formula": "Ca2Pd2Cu", "space_group": "Immm", "share_of_atoms": 0.139, "formation_energy_eV_per_atom": -0.573, "structure_is_by_analogy": true}], "energy_above_that_mixture_meV_per_atom": 29}, "structure": {"cell": {"a": 11.613, "b": 4.232, "c": 11.493}, "sites": [["Ca", "4c", 0.0532, 0.25, 0.1226], ["Ca", "4c", 0.2092, 0.25, 0.8054], ["Ca", "4c", 0.3819, 0.25, 0.0591], ["Pd", "4c", 0.3047, 0.25, 0.5004], ["Pd", "4c", 0.4752, 0.25, 0.81], ["Cu", "4c", 0.1275, 0.25, 0.3722]], "relaxed_in": "r²SCAN", "before_relaxation": {"source": "a calculated one from the Alexandria database", "space_group": "Pnma", "cell": {"a": 11.641, "b": 4.34, "c": 11.393}, "sites": [["Ca", "4c", 0.0503, 0.25, 0.1227], ["Ca", "4c", 0.2117, 0.25, 0.804], ["Ca", "4c", 0.3819, 0.25, 0.0601], ["Pd", "4c", 0.3058, 0.25, 0.5054], ["Pd", "4c", 0.4765, 0.25, 0.8089], ["Cu", "4c", 0.1276, 0.25, 0.3728]]}}, "notes_on_the_results": {"notes": ["The relaxed crystal is itself among the listed phases, one from Alexandria.", "No lower state came from starting with parallel or opposed spins."]}, "run_times": {"relaxation_and_ground_state": ["The learned potential PET-MAD, first guess at the structure, which DFT may not use (24 atoms): 26 s on 4 vCPUs (Intel Xeon).", "r²SCAN single point, 9 runs (24 atoms): from 36 s (81 k-points, light settings) to 2.3 min (81 k-points, spin-polarised, light settings) on 4 vCPUs, summing to 9.9 min.", "r²SCAN single point, 5 runs (24 atoms, light settings): from 12 s (72 k-points) to 72 s (81 k-points, spin-polarised) on 16 vCPUs, summing to 2.7 min.", "r²SCAN single point (48 atoms, 36 k-points, spin-polarised, light settings): 5 s on one H100 GPU.", "r²SCAN relaxation (24 atoms, 84 k-points, 4 steps): 31 s on 4 vCPUs (AMD EPYC 9R05).", "r²SCAN single point with band energies (24 atoms, 90 k-points, bands at 94 k-points): 4 s on one H100 GPU.", "Together these used 86 vCPU-minutes and 9 s of an H100."]}}